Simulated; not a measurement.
{"material": "amorphous SiO₂/largely crystalline HfO₂ with an oxide layer of 75% Sc and 25% V", "family": "dipole layers between amorphous silica and largely crystalline hafnia", "design": {"dopant": "V", "codopant": "Sc", "share": 75}, "added_cations_1e14_per_cm2": {"Sc": 5.44, "V": 1.81}, "method": "Learned potentials made this structure. NEP89 quenched the two films, and PET-MAD relaxed them, and then, with every mass set to 25 u, melted the middle of the stack at 5000 K, held it at 3200 K for 4.5 ps, cooled it to 1400 K in 9 ps and then to 100 K, and relaxed it. r²SCAN at 500 eV (PAW, Γ point, dipole correction) then relaxed it for up to 12 steps, towards 0.12 eV/Å. Atoms tagged 0 stayed where the potentials put them, and those tagged 2 moved as one body. The undoped stacks' and crystalline oxides' values were calculated beforehand in the DFT code, with the same PAW files. A threshold shift is the vacuum step of a blank, which is the same stack with a layer of HfO₂, less this stack's.", "check_against_measurements": "This method missed its check: for six elements, differences between mean shifts were 0.32 V off, where 0.25 was allowed and predicting no change gives 0.44. That supports a large change's direction, and not its size. The other quantities are unchecked. Measured with Sc alone, in other stacks: −0.05 V for a whole film of its oxide, with fixed charge taken out (Adachi et al., ECS Transactions 11(4), 157, 2007). No measured shift was compared for V.", "limits": "There is no silicon channel, gate metal or fixed charge, and the layer was put at the interface by hand. The potentials have no explicit long-range electrostatics. PET-MAD's energies favour large dipoles more than r²SCAN's do, so it probably exaggerates differences between layers. The slab's free faces can set its gap. The melt's height is fixed by an assumed volume for each oxide, which the added thickness mostly repeats.", "note": "This is one small glass. Its step scatters from glass to glass by 0.6 to 1.2 V, depending on the layer, so only the mean of many is a prediction. A state's shares are as the DFT code divides it among the atoms, and another division would give other shares.", "zero_of_the_shifts": "The blank only adds HfO₂ to HfO₂, which should shift nothing, yet its vacuum step lies 0.26 ± 0.05 V from that of the stack with no layer, for an unknown cause. So the zero of these shifts is unsure by about that much, and those from the blank were mostly more negative than the measured ones. This layer's mean shift is negative from the blank and positive from the stack with no layer, so the calculation doesn't show which way it moves a threshold.", "threshold_shift_of_all_cells_V": {"mean": -0.195, "standard_error": 0.083, "cells": 126, "mean_from_the_stack_with_no_layer": 0.074}, "r2SCAN": {"vacuum_step_hafnia_less_silica_eV": -1.705, "slab_gap_eV": 2.472, "highest_filled_state_shares": {"O": 0.94, "Si": 0.02, "Hf": 0.0, "Sc": 0.03, "V": 0.0}, "lowest_empty_state_shares": {"O": 0.26, "Si": 0.01, "Hf": 0.0, "Sc": 0.03, "V": 0.7}, "threshold_shift_V": 0.287, "largest_force_left_eV_per_angstrom": 0.089, "dopants": {"Sc": {"effective_coordination_number": 5.01, "oxygen_bond_angstrom": 2.095, "share_of_its_oxygens_on_Si": 0.32, "share_of_its_oxygens_on_Hf": 0.64}, "V": {"effective_coordination_number": 3.99, "oxygen_bond_angstrom": 1.733, "share_of_its_oxygens_on_Si": 0.56, "share_of_its_oxygens_on_Hf": 0.11}}, "Si_O_Si_bridges": 41, "oxygens_on_one_Si": 15, "O_O_bonds": 0}, "structure_from_the_learned_potentials": {"cell_angstrom": [10.5, 10.5, 29.0], "elements": "O O O O O O Si O O O O O Si Si O O Si O O Si O O Si Si O O O Si O Si Si O O O O O Si O O O Si O O Si Si Si O Si Si Si Si Si O O Si Si O O O O O Si O O Si O O O O O O O Hf O Hf Hf O Hf Hf Hf O Hf O O O O O O O Hf Hf O Hf Hf O O O O Hf O O O Hf O O O O Hf O O O O O Hf O O O Hf Hf Hf O Hf O O O Hf Hf O O O O O O O O O O Hf Hf O O O Hf O O Sc O Sc O O O O Sc Sc O O O Sc O V O O O V Sc O", "tags": "1101110100001111010000111111010101100110101000101111100111111001100000012111212122221221212121112122112121121112211121111222212211221222212111221111111111111111111111", "positions_angstrom": [[7.638, 4.554, 10.772], [3.227, 9.491, 14.96], [5.738, 10.232, 6.289], [4.476, 4.628, 13.598], [2.175, 4.996, 12.599], [2.182, 10.179, 10.128], [6.43, 6.566, 7.517], [9.284, 6.723, 10.415], [1.25, 0.537, 7.402], [0.655, 1.933, 5.282], [3.642, 8.702, 6.727], [6.142, 5.999, 9.039], [4.851, 1.804, 11.822], [5.007, 6.66, 10.047], [10.063, 1.321, 9.079], [2.022, 9.63, 12.616], [0.728, 7.141, 7.918], [2.325, 2.032, 9.311], [9.621, 7.134, 5.372], [8.644, 1.46, 8.256], [10.139, 5.967, 7.676], [3.02, 0.403, 5.609], [3.663, 4.575, 12.158], [9.961, 1.787, 12.771], [4.591, 0.866, 13.143], [8.935, 2.448, 11.7], [7.65, 6.836, 12.293], [1.44, 6.262, 13.307], [0.461, 9.756, 5.176], [6.458, 7.894, 12.42], [0.999, 1.764, 8.439], [4.31, 5.527, 11.008], [2.16, 6.698, 7.266], [1.052, 7.374, 9.476], [6.342, 2.388, 11.62], [4.944, 6.432, 6.803], [1.363, 0.512, 5.786], [7.746, 2.373, 9.289], [2.572, 7.315, 13.884], [7.773, 0.113, 8.03], [3.279, 0.716, 9.535], [8.379, 9.39, 5.86], [6.8, 9.285, 13.081], [7.14, 9.61, 6.917], [4.124, 10.233, 6.666], [3.674, 7.267, 7.438], [6.472, 1.145, 14.879], [10.28, 2.947, 6.266], [0.097, 7.618, 10.753], [2.056, 8.894, 14.024], [3.542, 2.722, 16.724], [7.678, 2.921, 10.827], [9.452, 5.034, 12.528], [0.056, 8.493, 7.323], [9.87, 8.713, 5.87], [1.15, 10.235, 11.399], [2.065, 2.642, 16.084], [10.428, 9.223, 10.989], [3.776, 3.025, 11.779], [0.745, 7.086, 12.118], [10.238, 2.8, 14.053], [9.252, 5.818, 6.319], [8.962, 2.128, 6.804], [5.59, 7.813, 11.044], [8.512, 5.741, 11.465], [9.746, 4.379, 5.676], [3.961, 7.389, 9.033], [6.796, 8.162, 7.58], [7.65, 5.815, 6.725], [4.055, 0.388, 8.16], [0.745, 3.134, 7.582], [0.72, 1.239, 11.842], [5.239, 6.659, 22.293], [6.927, 6.673, 18.109], [5.221, 0.223, 18.578], [8.855, 5.073, 17.726], [5.238, 2.775, 23.767], [7.003, 8.085, 19.704], [3.488, 4.071, 23.397], [10.32, 7.757, 16.205], [1.739, 2.775, 23.769], [6.99, 9.322, 23.394], [10.489, 0.292, 22.008], [6.988, 2.821, 21.812], [5.296, 9.399, 20.053], [5.241, 8.027, 23.764], [5.238, 10.467, 23.819], [6.889, 1.496, 18.141], [3.487, 2.82, 21.812], [1.738, 5.686, 18.294], [3.489, 9.321, 23.394], [8.684, 9.4, 19.861], [6.986, 4.071, 23.396], [0.089, 2.935, 19.634], [3.758, 9.269, 18.043], [1.75, 4.339, 19.91], [3.489, 0.293, 22.005], [5.251, 1.578, 20.169], [8.737, 6.657, 22.295], [10.492, 8.072, 21.808], [10.167, 9.133, 17.837], [8.698, 1.59, 20.078], [10.489, 9.319, 23.396], [1.773, 1.759, 20.19], [3.49, 5.544, 22.007], [8.804, 4.08, 19.601], [4.992, 3.548, 16.353], [1.738, 6.657, 22.292], [10.403, 1.566, 18.139], [0.29, 4.155, 17.794], [3.215, 4.155, 17.817], [8.739, 8.026, 23.765], [8.738, 10.468, 23.824], [7.039, 2.95, 19.674], [7.035, 4.871, 14.498], [1.797, 7.178, 16.752], [10.49, 2.819, 21.815], [8.832, 0.282, 18.268], [10.204, 8.058, 19.641], [3.366, 3.004, 19.741], [10.291, 6.572, 18.218], [5.24, 1.408, 22.294], [3.49, 8.07, 21.81], [1.738, 5.217, 23.82], [5.238, 5.217, 23.821], [5.212, 5.1, 17.843], [1.739, 1.407, 22.296], [8.74, 2.776, 23.769], [5.214, 4.093, 19.615], [3.798, 1.78, 18.114], [8.735, 5.217, 23.823], [6.987, 5.543, 22.007], [1.74, 7.244, 19.907], [6.992, 8.072, 21.809], [1.738, 8.025, 23.763], [6.991, 0.295, 22.006], [1.74, 10.466, 23.822], [3.748, 8.022, 19.701], [10.488, 4.071, 23.398], [8.69, 1.002, 16.284], [5.312, 6.884, 20.222], [8.675, 6.889, 20.198], [8.741, 1.408, 22.297], [10.486, 5.543, 22.009], [4.146, 1.276, 15.822], [7.197, 2.49, 16.305], [6.89, 9.388, 18.019], [3.584, 8.052, 16.404], [7.022, 4.059, 17.806], [5.184, 6.423, 16.06], [8.514, 8.733, 15.669], [8.899, 3.648, 16.181], [6.935, 7.944, 16.473], [0.087, 2.397, 16.215], [3.744, 6.578, 18.254], [9.348, 0.447, 13.388], [0.65, 8.891, 14.803], [8.007, 10.255, 14.486], [0.476, 5.963, 14.574], [5.566, 5.617, 14.477], [8.838, 6.277, 16.067], [5.541, 9.302, 15.714], [4.493, 0.892, 10.556], [4.938, 0.267, 14.789], [9.33, 4.792, 14.418], [5.56, 7.05, 13.574]]}, "structure_after_r2SCAN": {"cell_angstrom": [10.5, 10.5, 29.0], "elements": "O O O O O O Si O O O O O Si Si O O Si O O Si O O Si Si O O O Si O Si Si O O O O O Si O O O Si O O Si Si Si O Si Si Si Si Si O O Si Si O O O O O Si O O Si O O O O O O O Hf O Hf Hf O Hf Hf Hf O Hf O O O O O O O Hf Hf O Hf Hf O O O O Hf O O O Hf O O O O Hf O O O O O Hf O O O Hf Hf Hf O Hf O O O Hf Hf O O O O O O O O O O Hf Hf O O O Hf O O Sc O Sc O O O O Sc Sc O O O Sc O V O O O V Sc O", "tags": "1101110100001111010000111111010101100110101000101111100111111001100000012111212122221221212121112122112121121112211121111222212211221222212111221111111111111111111111", "positions_angstrom": [[7.676, 4.521, 10.808], [3.581, 9.2, 14.787], [5.738, 10.232, 6.289], [4.489, 4.568, 13.584], [2.183, 4.86, 12.462], [2.238, 10.103, 10.088], [6.43, 6.566, 7.517], [9.3, 6.702, 10.386], [1.25, 0.537, 7.402], [0.655, 1.933, 5.282], [3.642, 8.702, 6.727], [6.142, 5.999, 9.039], [4.949, 1.716, 11.814], [5.006, 6.646, 10.042], [10.065, 1.314, 9.072], [2.128, 9.574, 12.582], [0.728, 7.141, 7.918], [2.322, 2.0, 9.329], [9.621, 7.134, 5.372], [8.644, 1.46, 8.256], [10.139, 5.967, 7.676], [3.02, 0.403, 5.609], [3.712, 4.491, 12.119], [10.099, 1.718, 12.693], [4.786, 0.76, 13.128], [9.026, 2.41, 11.687], [7.709, 6.833, 12.271], [1.51, 6.15, 13.177], [0.461, 9.756, 5.176], [6.482, 7.849, 12.413], [0.999, 1.764, 8.439], [4.348, 5.477, 10.991], [2.16, 6.698, 7.266], [1.074, 7.358, 9.468], [6.433, 2.318, 11.623], [4.944, 6.432, 6.803], [1.363, 0.512, 5.786], [7.769, 2.381, 9.29], [2.716, 7.148, 13.664], [7.773, 0.113, 8.03], [3.296, 0.694, 9.536], [8.379, 9.39, 5.86], [6.828, 9.228, 13.113], [7.14, 9.61, 6.917], [4.124, 10.233, 6.666], [3.674, 7.267, 7.438], [6.758, 0.912, 14.8], [10.28, 2.947, 6.266], [0.111, 7.592, 10.731], [2.297, 8.732, 13.919], [3.844, 2.367, 16.634], [7.746, 2.888, 10.837], [9.536, 5.026, 12.5], [0.056, 8.493, 7.323], [9.87, 8.713, 5.87], [1.234, 10.167, 11.371], [2.366, 2.303, 15.981], [10.474, 9.193, 10.994], [3.876, 2.941, 11.781], [0.755, 7.039, 12.087], [10.432, 2.709, 13.967], [9.252, 5.818, 6.319], [8.962, 2.128, 6.804], [5.602, 7.786, 11.047], [8.561, 5.719, 11.459], [9.746, 4.379, 5.676], [3.961, 7.389, 9.033], [6.796, 8.162, 7.58], [7.65, 5.815, 6.725], [4.055, 0.388, 8.16], [0.745, 3.134, 7.582], [0.849, 1.196, 11.756], [5.557, 6.303, 22.194], [7.22, 6.349, 18.022], [5.537, -0.128, 18.47], [9.117, 4.786, 17.674], [5.556, 2.419, 23.667], [7.32, 7.751, 19.607], [3.807, 3.715, 23.297], [10.62, 7.459, 16.091], [2.057, 2.42, 23.669], [7.308, 8.966, 23.294], [10.807, -0.064, 21.908], [7.307, 2.466, 21.712], [5.612, 9.054, 19.944], [5.56, 7.671, 23.665], [5.557, 10.112, 23.719], [7.19, 1.166, 18.056], [3.805, 2.464, 21.712], [2.041, 5.364, 18.176], [3.807, 8.966, 23.294], [9.006, 9.063, 19.784], [7.305, 3.715, 23.297], [0.389, 2.603, 19.531], [4.062, 8.928, 17.952], [2.038, 3.998, 19.796], [3.807, -0.062, 21.905], [5.575, 1.221, 20.073], [9.055, 6.302, 22.195], [10.81, 7.716, 21.708], [10.472, 8.818, 17.754], [9.014, 1.242, 19.979], [10.807, 8.963, 23.296], [2.073, 1.402, 20.09], [3.808, 5.188, 21.908], [9.116, 3.732, 19.512], [5.306, 3.188, 16.293], [2.057, 6.302, 22.192], [10.698, 1.268, 18.018], [0.574, 3.84, 17.66], [3.503, 3.808, 17.711], [9.058, 7.67, 23.666], [9.057, 10.112, 23.724], [7.328, 2.603, 19.586], [7.185, 4.781, 14.298], [2.121, 6.856, 16.638], [10.808, 2.463, 21.715], [9.148, -0.048, 18.178], [10.52, 7.724, 19.545], [3.653, 2.662, 19.645], [10.61, 6.258, 18.102], [5.558, 1.052, 22.194], [3.808, 7.715, 21.71], [2.057, 4.861, 23.72], [5.557, 4.862, 23.721], [5.491, 4.755, 17.767], [2.057, 1.052, 22.196], [9.058, 2.421, 23.669], [5.486, 3.743, 19.53], [4.091, 1.435, 18.036], [9.053, 4.861, 23.723], [7.306, 5.188, 21.907], [2.047, 6.906, 19.817], [7.311, 7.716, 21.709], [2.057, 7.67, 23.664], [7.31, -0.06, 21.906], [2.058, 10.111, 23.722], [4.059, 7.67, 19.605], [10.806, 3.716, 23.298], [8.973, 0.71, 16.198], [5.629, 6.538, 20.127], [8.997, 6.539, 20.084], [9.059, 1.053, 22.198], [10.805, 5.188, 21.909], [4.452, 0.919, 15.769], [7.461, 2.19, 16.248], [7.238, 9.065, 17.932], [3.876, 7.796, 16.277], [7.303, 3.747, 17.769], [5.425, 6.155, 16.003], [8.827, 8.446, 15.522], [9.119, 3.4, 16.103], [7.277, 7.632, 16.371], [0.368, 2.18, 16.136], [4.027, 6.214, 18.195], [9.531, 0.35, 13.296], [0.968, 8.735, 14.826], [8.295, 10.046, 14.45], [0.616, 5.861, 14.508], [5.701, 5.489, 14.369], [9.033, 6.024, 16.032], [5.87, 9.035, 15.674], [4.525, 0.839, 10.548], [5.252, -0.025, 14.675], [9.476, 4.616, 14.367], [5.611, 6.972, 13.553]]}, "run_times": ["melt and quench of 2 cells with the learned potential PET-MAD, 64 runs (166 atoms): 2,687 to 6,491 s each on 4 vCPUs (AMD EPYC, Intel Xeon).", "r²SCAN relaxation, 128 runs (166 atoms): 112 to 1,077 s each on 16 vCPUs (AMD EPYC, Intel Xeon).", "HSE06 single point, 4 runs (166 atoms): 555 to 1,062 s each on 16 vCPUs (AMD EPYC, Intel Xeon)."]}